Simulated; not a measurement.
{"formula": "LaCoGe3", "space_group": "Cmmm", "property": "electric field gradients and quadrupole couplings", "method": {"name": "r²SCAN", "program": "dft", "known_error": "In our tests on 74 crystals, none a known magnet or with a U, 83 quadrupole couplings lay typically 10% from the measured ones, but small ones can be far off, and in four salts with nearly degenerate d orbitals Fe's Mössbauer splittings were mostly 1.6 to 3 times too large."}, "notes": ["The gradients are for atoms at rest. Vzz is the tensor's principal value of largest size. A coupling is the size of eQVzz/h, for the isotope's tabulated quadrupole moment Q (Stone, IAEA, INDC(NDS)-0833, 2021). A site's number counts its element's sites in the structure's order.", "The gradients are those of the magnetic state, whose order, uneven filling of the orbitals or slight distortion can give a site a gradient or an asymmetry that the structure's symmetry forbids. Where it makes a site's atoms differ, the largest is given. An NQR line leaves out the hyperfine field of that order, which would split it.", "The remaining notes are on the crystal's structure and ground state.", "r²SCAN puts the magnetic metals Cr, Fe and Co too low in energy beside many of their compounds, so one that has been made can seem unstable, most of all where that element is among its competing phases.", "r²SCAN can give a metal moments that are too large, or that the real one lacks, and can choose the wrong order."], "caution": "Some of these results are doubtful; see the notes after them.", "structure": {"cell": {"a": 4.2, "b": 21.775, "c": 4.249}, "sites": [["La", "4i", 0, 0.168, 0], ["Co", "4j", 0, 0.3942, 0.5], ["Ge", "4i", 0, 0.4432, 0], ["Ge", "4j", 0, 0.057, 0.5], ["Ge", "4j", 0, 0.286, 0.5]], "relaxed_in": "r²SCAN", "starting_structure": "a guess, made by putting other elements into a structure that a learned potential had relaxed, and scaling its cell"}, "values": {"sites": {"La": {"Vzz_1e21_V_per_m2": -2.98, "asymmetry": 0.81, "isotope": "139La", "quadrupole_coupling_size_MHz": 14.8, "highest_NQR_line_MHz": 2.96}, "Co": {"Vzz_1e21_V_per_m2": -3.72, "asymmetry": 0.19, "Vzz_axis": "along b (towards a neighbouring Ge)", "isotope": "59Co", "quadrupole_coupling_size_MHz": 37.8, "highest_NQR_line_MHz": 8.07}, "Ge1": {"Vzz_1e21_V_per_m2": 14.5, "asymmetry": 0.18, "isotope": "73Ge", "quadrupole_coupling_size_MHz": 68.6, "highest_NQR_line_MHz": 11.4}, "Ge2": {"Vzz_1e21_V_per_m2": 15.7, "asymmetry": 0.01, "isotope": "73Ge", "quadrupole_coupling_size_MHz": 74.5, "highest_NQR_line_MHz": 12.4}, "Ge3": {"Vzz_1e21_V_per_m2": 9.52, "asymmetry": 0.36, "isotope": "73Ge", "quadrupole_coupling_size_MHz": 45.1, "highest_NQR_line_MHz": 7.44}}}, "ground_state": {"method": "r²SCAN", "program": "dft", "energy_above_hull_meV_per_atom": 67, "magnetic_order": "ferromagnetic", "kind_of_order_is_decided_in_this_method": false}, "notes_on_the_results": {"notes": ["By Löwdin's projections, Co's d orbitals hold 7.98 electrons, and dxy + dx²−y² − (dxz + dyz)/2 − dz² is −0.15, with z along the axis of Vzz. These counts move charge from anions to cations, so they compare only between sites with like neighbours, and to about 0.03 electron. A positive imbalance makes Vzz more positive, but uneven p orbitals, which aren't counted, often outweigh it.", "At La, Ge1, Ge2 and Ge3, a coarser mesh of k-points may change the gradient by up to a quarter, or by 0.04 × 10²¹ V/m² where it is small.", "Where the asymmetry is near 1, Vzz's sign and axis say little.", "The remaining notes are on the crystal's structure and ground state.", "The crystal lies 67 meV per atom above another structure of this formula, a measured one (COD 1527923) in space group I4mm.", "The magnetic order is undecided, since the lowest states are too close to rank with confidence."]}, "run_times": {"this_property": ["r²SCAN single point with electric field gradients, 2 runs (10 atoms, spin-polarised): 54 s (900 k-points) and 87 s (2,160 k-points) on 16 vCPUs (AMD EPYC).", "r²SCAN single point (10 atoms, 480 k-points, spin-polarised): 42 s on 16 vCPUs (AMD EPYC).", "Together these used 49 vCPU-minutes."]}}